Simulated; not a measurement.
{"formula": "TaNb8", "space_group": "I4/mmm", "property": "relaxed structure and formation energy", "method": {"name": "r²SCAN", "program": "dft", "known_error": "On alloys and other crystals with few anions or none in our tests, it missed measured formation enthalpies by 0.05 eV per atom and volumes by 1.5% on average. Its competing phases and elements may have used one too. Put on one zero, their energies agreed within 0.13 meV per atom in nine of ten, but about one magnetic run in fifty ended in another state."}, "notes": ["A learned potential took the relaxation's first steps, and DFT finished it. No distortion of lower symmetry was looked for, except any that an order of spins or orbitals brings, so the crystal may be unstable against one.", "The values with spin–orbit coupling rest on a further run, with no atom moved. All the others leave it out.", "The hull is built from a list of measured and predicted phases of these elements, in the same method. Most of those were relaxed by a learned potential and then loosely by DFT, which in a few left the potential's cell as it was.", "In our tests the cohesive energies of 22 transition metals missed by 0.4 eV per atom on average, and a compound carries its elements' errors in proportion.", "The states at the Fermi level are averaged over about 0.1 eV.", "A label such as Nb1 counts that element's sites, in the structure's order.", "The formation energy is relative to bcc Ta and bcc Nb.", "Our list of phases has no other structure of this formula, so none was compared."], "values": {"formation_energy_eV_per_atom": -0.001, "energy_above_hull_meV_per_atom": 1, "cohesive_energy_eV_per_atom": 6.6, "band_gap_eV": 0.0, "states_at_fermi_level_per_eV_per_atom": 1.38, "unenhanced_sommerfeld_coefficient_mJ_per_K2_per_mol_of_atoms": 3.26, "density_g_per_cm3": 9.45, "volume_Å3_per_atom": 18.04, "magnetic_order": "none", "formation_energy_with_spin_orbit_eV_per_atom": -0.001, "band_gap_with_spin_orbit_eV": 0.0, "states_at_fermi_level_with_spin_orbit_per_eV_per_atom": 1.4, "dimensions_of_bonding": 3, "is_polar": false, "nearest_neighbours_Å": {"Nb–Nb": 2.85, "Ta–Nb": 2.87}, "neighbours": {"Ta": "12 Nb (8 at 2.87 and 4 at 3.30 Å) and 2 Ta at 3.30 Å", "Nb1": "12 Nb (6 at 2.85 to 2.86 and 6 at 3.30 to 3.31 Å) and 2 Ta at 2.87 Å", "Nb2": "13 Nb (8 at 2.86 to 2.87 and 5 at 3.30 to 3.32 Å) and 1 Ta at 3.30 Å"}, "lowest_mixture_of_other_formulas": [{"formula": "TaNb15", "space_group": "Cmmm", "share_of_atoms": 0.611, "formation_energy_eV_per_atom": -0.001, "structure_is_by_analogy": true}, {"formula": "Ta3Nb13", "space_group": "Amm2", "share_of_atoms": 0.389, "formation_energy_eV_per_atom": -0.003, "structure_is_from": "Alexandria"}], "energy_above_that_mixture_meV_per_atom": 1}, "structure": {"cell": {"a": 9.916, "c": 3.303}, "sites": [["Ta", "2a", 0, 0, 0], ["Nb", "8h", 0.3329, 0.3329, 0], ["Nb", "8i", 0.3324, 0, 0]], "relaxed_in": "r²SCAN", "before_relaxation": {"source": "a calculated one from the Open Quantum Materials Database", "space_group": "I4/mmm", "cell": {"a": 9.955, "c": 3.312}, "sites": [["Ta", "2a", 0, 0, 0], ["Nb", "8h", 0.3331, 0.3331, 0], ["Nb", "8i", 0.3327, 0, 0]]}}, "notes_on_the_results": {"notes": ["The relaxed crystal is itself among the listed phases, one from OQMD.", "No lower state came from starting with parallel or opposed spins."]}, "run_times": {"relaxation_and_ground_state": ["The learned potential PET-MAD, first guess at the structure, which DFT may not use (9 atoms): 13 s on 4 vCPUs (AMD EPYC).", "r²SCAN single point, 11 runs: from 7 s (9 atoms, 192 k-points, light settings) to 31 s (9 atoms, 192 k-points, spin-polarised, light settings) on 4 vCPUs (AMD EPYC), summing to 2.5 min.", "r²SCAN relaxation (9 atoms, 375 k-points, 6 steps): 6 s on 16 vCPUs (AMD EPYC).", "r²SCAN single point with band energies (9 atoms, 375 k-points, bands at 134 k-points): 7 s on 16 vCPUs (AMD EPYC).", "r²SCAN single point with density of states (9 atoms, 135 k-points, 1,080-point k-mesh for the density of states): 14 s on 4 vCPUs (AMD EPYC).", "r²SCAN+SOC single point with density of states (9 atoms, 135 k-points, 1,080-point k-mesh for the density of states): 20 s on 16 vCPUs (AMD EPYC).", "Together these used 21 vCPU-minutes."]}}